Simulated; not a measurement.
{"series": "Capture at the levels of Sc_Si in 3C-SiC", "what_changes": "the charge", "about": "These values are gathered from the members' own records, and the series may have further members that aren't given here. A pair of members is compared in the methods that have both. The methods disagree on it if two put it in opposite orders, each by more than any stated margin, and it's otherwise too close to tell if one is within that margin. Signs are counted likewise. A percentage is null where the mean size is within the margin. Agreement between methods doesn't show that they're right.", "quantities": [{"quantity": "the level above the valence band, in eV", "methods_and_checks": ["DFT, in supercells of 120 to 224 sites, with the screened hybrid HSE06, r²SCAN with 1/ε∞ of exact exchange (DD-r²SCAN), the middle-range hybrid HISS and plain r²SCAN. Each has its own band edges and its own curves, along the line between the two charges' minima. A small v is a vacancy. HSE06's levels passed their lab check, missing 55 measured ones, mostly in Si, Ge and GaN, by 0.13 eV on average (10% of the gap), while HISS's and r²SCAN's failed it. HSE06's differences within a host missed by 0.14 eV, nearly their own mean size, its only three in oxides were about 0.4 eV too shallow, and no gate oxide or silicon nitride was checked."], "members": [{"member": "(+1/0)", "note": "Its own record has further notes. It's outside the gap in r²SCAN.", "HSE06": 0.05, "DD-r²SCAN": 0.21, "HISS": 0.27, "r²SCAN": -0.17}, {"member": "(0/-1)", "DD-r²SCAN": 0.73, "HISS": 0.81, "r²SCAN": 0.29}]}, {"quantity": "the mean of the two charges' relaxation energies, in eV", "methods_and_checks": ["DFT, in supercells of 120 to 224 sites, with the screened hybrid HSE06, r²SCAN with 1/ε∞ of exact exchange (DD-r²SCAN), the middle-range hybrid HISS and plain r²SCAN. Each has its own band edges and its own curves, along the line between the two charges' minima. A small v is a vacancy. These missed their lab check: 20 in HSE06, mostly in GaN, were too large by 0.17 eV on average (53% of their mean), as an offset and not a factor, though changes within a host were good to 28%."], "members": [{"member": "(+1/0)", "note": "Its own record has further notes. HSE06's and DD-r²SCAN's rest on an extended curve. In HSE06, DD-r²SCAN and HISS Sc_Si(0) changes its electronic state on the way to the conduction band, probably as its remaining hole hops to the carrier's atom.", "HSE06": 0.4, "DD-r²SCAN": 0.45, "HISS": 0.52}, {"member": "(0/-1)", "note": "r²SCAN's rests on an extended curve.", "HSE06": 0.45, "DD-r²SCAN": 0.48, "r²SCAN": 0.36}]}, {"quantity": "the classical barrier to capturing an electron, in eV, where the level is in the gap and the curves give one under 2.5", "methods_and_checks": ["DFT, in supercells of 120 to 224 sites, with the screened hybrid HSE06, r²SCAN with 1/ε∞ of exact exchange (DD-r²SCAN), the middle-range hybrid HISS and plain r²SCAN. Each has its own band edges and its own curves, along the line between the two charges' minima. A small v is a vacancy. These missed their lab check: half of 16 in HSE06 were 0.12 to 2.3 eV where the measured activation energy is under 0.09, so a high one doesn't show that the real capture is slow."], "members": [{"member": "(+1/0)", "note": "Its own record has further notes. HSE06's is 1.4 to 1.9, by whether the extension is straight or follows the carrier's eigenvalue. HISS's rests on an extended curve. In HSE06 and HISS Sc_Si(0) changes its electronic state on the way to the conduction band, probably as its remaining hole hops to the carrier's atom."}, {"member": "(0/-1)"}]}, {"quantity": "the classical barrier to capturing a hole, in eV, where the level is in the gap and the curves give one under 2.5", "methods_and_checks": ["DFT, in supercells of 120 to 224 sites, with the screened hybrid HSE06, r²SCAN with 1/ε∞ of exact exchange (DD-r²SCAN), the middle-range hybrid HISS and plain r²SCAN. Each has its own band edges and its own curves, along the line between the two charges' minima. A small v is a vacancy. These missed their lab check: half of 16 in HSE06 were 0.12 to 2.3 eV where the measured activation energy is under 0.09, so a high one doesn't show that the real capture is slow."], "members": [{"member": "(+1/0)", "note": "Its own record has further notes. HSE06's and DD-r²SCAN's rest on an extended curve.", "HSE06": 0.08, "DD-r²SCAN": 0.03, "HISS": 0.03}, {"member": "(0/-1)", "note": "HSE06's, DD-r²SCAN's, HISS's and r²SCAN's rest on an extended curve.", "HSE06": 0.02, "DD-r²SCAN": 0.07, "HISS": 0.05, "r²SCAN": 0.0}], "agreement": {"margin": 0.03, "all methods": {"on_each_member's_sign": {"agree": 0, "disagree": 0, "too_close_to_tell": 2}, "on_each_pair's_order": {"agree": 0}}, "DD-r²SCAN against HSE06": {"on_each_member's_sign": {"agree": 0, "disagree": 0, "too_close_to_tell": 2}, "on_each_pair's_order": {"agree": 0}, "mean_difference": 0.0, "mean_absolute_difference_as_percent_of_the_mean_size": 100.0, "mean_absolute_difference_in_changes_between_members_as_percent_of_their_mean_size": 166.7}, "HISS against HSE06": {"on_each_member's_sign": {"agree": 0, "disagree": 0, "too_close_to_tell": 2}, "on_each_pair's_order": {"agree": 0, "disagree": 0}, "mean_difference": -0.01, "mean_absolute_difference_as_percent_of_the_mean_size": 80.0, "mean_absolute_difference_in_changes_between_members_as_percent_of_their_mean_size": 133.3}}}]}